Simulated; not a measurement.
{"formula": "Co3B7O13Br", "space_group": "F222", "property": "Bader charges", "method": {"name": "r²SCAN+U (U = 2.3 eV on Co), with Bader's analysis of the density", "program": "our DFT code", "known_error": "In our tests on over 100 crystals, our DFT code's and VASP's mean charges of an element differed by 0.01 e in the median, and by about 0.3 e at most, in perchlorates, where our DFT code's match a calculation with all the electrons."}, "notes": ["A Bader charge is not an oxidation state: in a salt it's usually smaller, and in an alloy it also counts how the atoms share the space.", "Our own script averages the atoms' charges, and gives any maximum of the density on a bond between two like atoms of a non-metal or metalloid to those atoms.", "The remaining notes are on the crystal's structure and ground state.", "In our tests on oxides, the gap in r²SCAN with a U missed measured ones by 0.5 eV on average, and was about as often too wide as too narrow.", "r²SCAN+U can choose the wrong magnetic order, or give one to a crystal that really has none.", "With a U, an order of the d orbitals can distort a crystal far more than it really does."], "caution": "The crystal's structure or ground state is in some doubt; see the notes after the results.", "values": {"mean_charges_e": {"Co": 1.43, "B": 2.43, "O": -1.59, "Br": -0.68}, "mean_basin_volumes_Å3": {"Co": 10.7, "B": 1.2, "O": 11.5, "Br": 31.0}}, "structure": {"cell": {"a": 12.067, "b": 12.085, "c": 12.095}, "sites": [["Co", "8e", 0.2411, 0, 0], ["Co", "8f", 0, 0.2646, 0], ["Co", "8g", 0, 0, 0.242], ["B", "8h", 0.25, 0.25, 0.0002], ["B", "8i", 0.25, 0.5004, 0.25], ["B", "8j", 0.0003, 0.25, 0.25], ["B", "16k", 0.17, 0.1693, 0.33], ["B", "16k", 0.1695, 0.1704, 0.8304], ["O", "4c", 0.25, 0.25, 0.25], ["O", "4d", 0.25, 0.25, 0.75], ["O", "16k", 0.0697, 0.1532, 0.7694], ["O", "16k", 0.0702, 0.2304, 0.3469], ["O", "16k", 0.1528, 0.0695, 0.269], ["O", "16k", 0.1525, 0.2311, 0.9304], ["O", "16k", 0.2304, 0.0702, 0.847], ["O", "16k", 0.2309, 0.1525, 0.4301], ["Br", "4a", 0, 0, 0], ["Br", "4b", 0, 0, 0.5]], "relaxed_in": "r²SCAN+U (U = 2.3 eV on Co)", "starting_structure": "a calculated one from the Materials Cloud three-dimensional crystals database, as copied in the data set Massive Atomic Diversity"}, "ground_state": {"method": "r²SCAN+U", "program": "our DFT code", "energy_above_hull_meV_per_atom": 9, "magnetic_order": "antiferromagnetic"}, "notes_on_the_results": {"notes": ["The remaining notes are on the crystal's structure and ground state.", "The crystal's relaxation began in space group F-43c with 48 atoms in the primitive cell, and didn't keep that symmetry.", "The crystal lies 9 meV per atom above another structure of this formula, in space group Pca2_1."]}, "run_times": {"this_property": ["Our DFT code, r²SCAN+U single point with Bader charges (48 atoms, 5×5×5 k-mesh, spin-polarised): 6.0 min on 16 vCPUs (AMD EPYC)."]}}